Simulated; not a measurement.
{"formula": "Ba8Ru3N8", "space_group": "C2/m", "property": "Mössbauer parameters", "of": {"nucleus": "99Ru"}, "method": {"name": "r²SCAN", "program": "dft", "known_error": "In our tests its isomer shifts missed 11 measured ones by 0.06 mm/s on average, of a range of 1.9."}, "notes": ["The parameters are for atoms at rest. Velocities are for the γ ray of 89.4 keV. The coupling is eQVzz, for the excited level's tabulated quadrupole moment Q of +231 mb (Stone, IAEA, INDC(NDS)-0833, 2021). A site's number counts its element's sites in the structure's order.", "The hyperfine field rests on the calculated magnetic order, leaves out its orbital and dipolar parts, which can be as large, and isn't given as a value. In our tests on two oxides, with parallel spins, it was 0.9 and 2.9 times the measured one.", "The isomer shift is against Ru metal, from the density at the nucleus by a straight line that is fitted to the measured shifts of 11 sites. Four of those are complex ions, which we calculated in salts of our own choice. We haven't compared this nucleus's calculated couplings with measured ones.", "The gradients are those of the magnetic state, whose order, uneven filling of the orbitals or slight distortion can give a site a gradient or an asymmetry that the structure's symmetry forbids.", "The gradient at Ru depends on how its open d shell is filled, which spin–orbit coupling, left out here, can change. In our tests on four salts of Fe with nearly degenerate d orbitals, the splittings were mostly 1.6 to 3 times too large.", "The remaining notes are on the crystal's structure and ground state.", "r²SCAN can give a metal moments that are too large, or that the real one lacks, and can choose the wrong order."], "caution": "The crystal's structure or ground state is in some doubt; see the notes after the results.", "values": {"sites": {"Ru1": {"isomer_shift_mm_per_s": 0.33, "quadrupole_coupling_mm_per_s": -1.45, "Vzz_1e21_V_per_m2": -18.8, "asymmetry": 0.21, "Vzz_axis": "towards a neighbouring N", "contact_hyperfine_field_T": null}, "Ru2": {"isomer_shift_mm_per_s": 0.37, "quadrupole_coupling_mm_per_s": -0.21, "Vzz_1e21_V_per_m2": -2.67, "asymmetry": 0.42, "Vzz_axis": "towards a neighbouring N", "contact_hyperfine_field_T": null}}, "mean_isomer_shift_mm_per_s": 0.36}, "structure": {"cell": {"a": 20, "b": 5.669, "c": 7.953, "beta": 106.33}, "sites": [["Ba", "4i", 0.1026, 0, 0.4521], ["Ba", "4i", 0.1672, 0, 0.9644], ["Ba", "4i", 0.299, 0, 0.7021], ["Ba", "4i", 0.4746, 0, 0.2356], ["Ru", "2a", 0, 0, 0], ["Ru", "4i", 0.3147, 0, 0.2978], ["N", "4i", 0.0227, 0, 0.7953], ["N", "4i", 0.2273, 0, 0.3338], ["N", "4i", 0.3233, 0, 0.0744], ["N", "4i", 0.3961, 0, 0.4861]], "relaxed_in": "r²SCAN", "starting_structure": "a calculated one from the Alexandria database"}, "ground_state": {"method": "r²SCAN", "program": "dft", "energy_above_hull_meV_per_atom": 30, "magnetic_order": "antiferromagnetic"}, "notes_on_the_results": {"notes": ["At Ru1 the calculation gives a contact hyperfine field of zero.", "At Ru2 the calculation gives a contact hyperfine field of size 15.2 T.", "By Löwdin's projections, Ru1's d orbitals hold 6.93 electrons, and dxy + dx²−y² − (dxz + dyz)/2 − dz² is +1.37, with z along the axis of Vzz; Ru2's d orbitals hold 6.73 electrons, and dxy + dx²−y² − (dxz + dyz)/2 − dz² is +0.38, with z along the axis of Vzz. These counts move charge from anions to cations, so they compare only between sites with like neighbours, and to about 0.03 electron. A positive imbalance makes Vzz more positive, but uneven p orbitals, which aren't counted, often outweigh it.", "The remaining notes are on the crystal's structure and ground state.", "The ground state leaves out spin–orbit coupling, which is strong on Ru, and can change or remove the moments, and with them the order and any gap."]}, "run_times": {"this_property": ["r²SCAN single point with electric field gradients, 2 runs (38 atoms, spin-polarised): 3.5 min (72 k-points) and 9.9 min (140 k-points) on 16 vCPUs (AMD EPYC).", "r²SCAN single point (38 atoms, 112 k-points, spin-polarised): 7.3 min on 16 vCPUs (AMD EPYC).", "Together these used 5.5 vCPU-hours."]}}